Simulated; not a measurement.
{"formula": "InGa3P4", "space_group": "P-43m", "property": "relaxed structure and formation energy", "method": {"name": "r²SCAN", "program": "dft", "known_error": "On compounds other than oxides and halides in our tests, it missed measured formation enthalpies by 0.06 eV per atom and volumes by 1.6% on average. Its competing phases and elements may have used one too. Put on one zero, their energies agreed within 0.13 meV per atom in nine of ten, but about one magnetic run in fifty ended in another state."}, "notes": ["A learned potential took the relaxation's first steps, and DFT finished it. No distortion of lower symmetry was looked for, except any that an order of spins or orbitals brings, so the crystal may be unstable against one.", "The hull is built from a list of measured and predicted phases of these elements, in the same method. Most of those were relaxed by a learned potential and then loosely by DFT, which in a few left the potential's cell as it was.", "Our list of phases has no other structure of this formula, so none was compared.", "The gap in r²SCAN is typically 20 to 30% too narrow, by our tests."], "structure": {"cell": {"a": 5.566}, "sites": [["In", "1a", 0, 0, 0], ["Ga", "3c", 0, 0.5, 0.5], ["P", "4e", 0.2602, 0.2602, 0.2602]], "relaxed_in": "r²SCAN", "before_relaxation": {"source": "an ordered model of a disordered alloy, made by putting other elements into a structure from the Materials Project or the Crystallography Open Database and relaxing it with the learned potential PET-OMat", "space_group": "P-43m", "cell": {"a": 5.621}, "sites": [["In", "1a", 0, 0, 0], ["Ga", "3c", 0, 0.5, 0.5], ["P", "4e", 0.2599, 0.2599, 0.2599]]}}, "values": {"formation_energy_eV_per_atom": -0.464, "energy_above_hull_meV_per_atom": 25, "cohesive_energy_eV_per_atom": 3.52, "band_gap_eV": 1.6, "gap_is_direct": true, "least_direct_gap_eV": 1.6, "density_g_per_cm3": 4.31, "volume_Å3_per_atom": 21.56, "magnetic_order": "none", "dimensions_of_bonding": 3, "is_polar": false, "nearest_neighbours_Å": {"Ga–P": 2.38, "In–P": 2.51}, "neighbours": {"In": "4 P at 2.51 Å [InP₄ tetrahedron]", "Ga": "4 P at 2.38 Å [GaP₄ tetrahedron, angles 105 to 112°]", "P": "3 Ga at 2.38 Å and 1 In at 2.51 Å"}, "shortest_distances_of_other_pairs_Å": {"In–Ga": 3.94, "Ga–Ga": 3.94}, "lowest_mixture_of_other_formulas": [{"formula": "GaP", "space_group": "F-43m", "share_of_atoms": 0.75, "formation_energy_eV_per_atom": -0.526, "structure_is_from": "the Materials Project"}, {"formula": "InP", "space_group": "F-43m", "share_of_atoms": 0.25, "formation_energy_eV_per_atom": -0.378, "structure_is_from": "the Materials Project"}], "energy_above_that_mixture_meV_per_atom": 25}, "notes_on_the_results": {"notes": ["Through its 4 P, In shares corners with 12 Ga. Through its 4 P, Ga shares corners with 4 In and 8 Ga (Ga–P–Ga 112°).", "The formation energy is relative to tetragonal In, α-Ga and black P (measured enthalpies usually start from red P or else from white P, which lies higher).", "No moments survive from a start with parallel spins.", "The band gap is direct, at Γ."]}, "run_times": {"relaxation_and_ground_state": ["The learned potential PET-MAD, first guess at the structure, which DFT may not use (8 atoms): 10 s on 4 vCPUs (Intel Xeon).", "r²SCAN single point, 2 runs (8 atoms): 7 s (54 k-points, spin-polarised) and 7 s (256 k-points) on 4 vCPUs (AMD EPYC).", "r²SCAN relaxation (8 atoms, 54 k-points, 4 steps): 7 s on 4 vCPUs (AMD EPYC).", "r²SCAN single point with band energies, 2 runs (8 atoms, 54 k-points): 6 s (bands at 8 k-points) and 8 s (bands at 36 k-points) on 4 vCPUs (AMD EPYC).", "Together these used 3.0 vCPU-minutes."]}}